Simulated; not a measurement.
{"formula": "BaSrMnS3", "space_group": "Pnma", "property": "electronic permittivity and Born charges", "method": {"name": "HSE06 perturbation theory, with the ions held, on the structure from r²SCAN+rVV10, in its magnetic order and averaged over that order's domains", "program": "dft", "known_error": "In our tests of HSE06 on 15 magnetic insulators, beside four in which it gave no value or didn't finish, the electronic permittivity was typically 6% from the measured one, and no crystal's mean error was much over 10%, except in two compounds of Eu, whose values were 20 and 51% too high."}, "notes": ["The indices and the reflectance, at normal incidence, hold well below the gap and above the vibrations, and the polarisability is by Clausius and Mossotti's relation. A single permittivity is a mean over directions, and the single index and the reflectance follow from the mean electronic permittivity. The principal indices are listed lowest first, and the birefringence is their spread.", "Tensors have x along a and y in the plane of a and b, and a Born tensor is that of the atom at its site's listed position, with a row for each direction of the field. An element's sites are numbered in the structure's order.", "The structure's stability wasn't tested in HSE06.", "The remaining notes are on the crystal's structure and ground state.", "Without a U, the gap in r²SCAN+rVV10 of a compound with moments on an open d shell can be several times too narrow.", "r²SCAN+rVV10 can choose the wrong magnetic order, or give one to a crystal that really has none."], "caution": "Some of these results are doubtful; see the notes after them.", "values": {"electronic_permittivity": 4.82, "refractive_index": 2.2, "principal_refractive_indices": [2.193, 2.196, 2.199], "birefringence": 0.006, "reflectance_below_the_gap": 0.14, "electronic_polarisability_Å3_per_formula_unit": 20.3, "electronic_permittivity_tensor": [[4.81, 0, 0], [0, 4.82, 0], [0, 0, 4.84]], "born_charges_e": [{"site": "Ba", "mean": 2.72, "tensor": [[2.83, 0, 0.03], [0, 2.26, 0], [0.12, 0, 3.06]]}, {"site": "Sr", "mean": 2.42, "tensor": [[2.44, 0, 0.39], [0, 2.65, 0], [0.46, 0, 2.18]]}, {"site": "Mn", "mean": 1.68, "tensor": [[1.51, 0, 0.05], [0, 1.95, 0], [0.07, 0, 1.58]]}, {"site": "S1", "mean": -2.25, "tensor": [[-2.03, 0, 0.14], [0, -2.81, 0], [0.15, 0, -1.91]]}, {"site": "S2", "mean": -2.27, "tensor": [[-2.2, 0, 0.03], [0, -2.02, 0], [0.07, 0, -2.59]]}, {"site": "S3", "mean": -2.3, "tensor": [[-2.55, 0, -0.15], [0, -2.03, 0], [-0.08, 0, -2.33]]}]}, "structure": {"cell": {"a": 8.631, "b": 4.132, "c": 17.022}, "sites": [["Ba", "4c", 0.2377, 0.25, 0.0423], ["Sr", "4c", 0.0787, 0.25, 0.782], ["Mn", "4c", 0.1274, 0.25, 0.3647], ["S", "4c", 0.0016, 0.25, 0.6025], ["S", "4c", 0.1826, 0.25, 0.228], ["S", "4c", 0.3791, 0.25, 0.4199]], "relaxed_in": "r²SCAN+rVV10", "starting_structure": "a calculated one from the Open Quantum Materials Database"}, "ground_state": {"method": "r²SCAN+rVV10", "program": "dft", "energy_above_hull_meV_per_atom": 12, "magnetic_order": "antiferromagnetic"}, "notes_on_the_results": {"notes": ["Those differ slightly, which adds to the error of any difference between the runs, and can by itself fail a check.", "The field's k-mesh was a little too coarse. So HSE06's response is corrected by half of the change that PBEsol+U shows from that mesh to a converged one, since HSE06's electronic permittivity changed by about that share in our tests. Uncorrected, the mean electronic permittivity is 4.77."]}, "run_times": {"this_property": ["HSE06 single point (48 atoms, 4 k-points, spin-polarised): 80 s on 16 vCPUs (Intel Xeon).", "HSE06 DFPT permittivity and Born charges with their ground state (48 atoms, 4 k-points, spin-polarised): 95 min on 32 vCPUs (Intel Xeon).", "PBEsol+U single point, 2 runs (48 atoms, spin-polarised): 16 s (8 k-points) and 58 s (48 k-points) on 16 vCPUs.", "PBEsol+U single point with band energies, 2 runs (48 atoms, 48 k-points, spin-polarised): 48 s (bands at 5 k-points) and 1.9 min (bands at 34 k-points) on 16 vCPUs (Intel Xeon).", "PBEsol+U DFPT permittivity and Born charges with their ground state (48 atoms, 4 k-points, spin-polarised): 8.6 min on 16 vCPUs (Intel Xeon).", "PBEsol+U DFPT permittivity and Born charges with their ground state (48 atoms, 18 k-points, further k-points of its own for the field's response, spin-polarised): 6.4 min on 16 vCPUs (Intel Xeon).", "Together these used 56 vCPU-hours."]}}